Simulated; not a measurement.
{"formula": "ZnSc2O4", "space_group": "Fd-3m", "property": "Bader charges", "method": {"name": "r²SCAN, with Bader's analysis of the density", "program": "our DFT code", "known_error": "In our tests on over 100 crystals, our DFT code's and VASP's mean charges of an element differed by 0.01 e in the median, and by about 0.3 e at most, in perchlorates, where our DFT code's match a calculation with all the electrons."}, "notes": ["A Bader charge is not an oxidation state: in a salt it's usually smaller, and in an alloy it also counts how the atoms share the space.", "Our own script averages the atoms' charges, and gives any maximum of the density on a bond between two like atoms of a non-metal or metalloid to those atoms.", "The remaining notes are on the crystal's structure and ground state.", "The gap in r²SCAN is typically 20 to 30% too narrow, by our tests."], "structure": {"origin_choice": 2, "cell": {"a": 8.727}, "sites": [["Zn", "8a", 0.125, 0.125, 0.125], ["Sc", "16d", 0.5, 0.5, 0.5], ["O", "32e", 0.2587, 0.2587, 0.2587]], "relaxed_in": "r²SCAN", "starting_structure": "a calculated one from the Open Quantum Materials Database"}, "values": {"mean_charges_e": {"Zn": 1.35, "Sc": 2.07, "O": -1.37}, "mean_basin_volumes_Å3": {"Zn": 11.4, "Sc": 8.2, "O": 13.8}}, "ground_state": {"method": "r²SCAN", "program": "our DFT code", "energy_above_hull_meV_per_atom": 41, "magnetic_order": "none"}, "run_times": {"this_property": ["Our DFT code, r²SCAN single point with Bader charges (14 atoms, 6×6×6 k-mesh): 10 s on 4 vCPUs (AMD EPYC)."]}}